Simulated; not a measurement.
{"formula": "V4ZnGa3", "space_group": "Pmna", "property": "relaxed structure and formation energy", "method": {"name": "r²SCAN", "program": "dft", "known_error": "On magnetic metals in our tests, it missed measured formation enthalpies by 0.08 eV per atom and volumes by 2% on average. Its competing phases and elements may have used any of our builds. Put on one zero, their energies agreed within 0.13 meV per atom in nine of ten, but about one magnetic run in fifty ended in another state."}, "notes": ["A learned potential took the relaxation's first steps, and DFT finished it. No distortion of lower symmetry was looked for, except any that an order of spins or orbitals brings, so the crystal may be unstable against one.", "The hull is built from a list of measured and predicted phases of these elements, in the same method. Most of those were relaxed by a learned potential and then loosely by DFT, which in a few left the potential's cell as it was.", "In our tests the cohesive energies of 22 transition metals missed by 0.4 eV per atom on average, and a compound carries its elements' errors in proportion.", "The states at the Fermi level are averaged over about 0.1 eV.", "A label such as V1 counts that element's sites, in the structure's order.", "The formation energy is relative to bcc V, hcp Zn and α-Ga.", "Our list of phases has no other structure of this formula, so none was compared.", "r²SCAN can give a metal moments that are too large, or that the real one lacks, and can choose the wrong order."], "caution": "Some of these results are doubtful; see the notes after them.", "values": {"formation_energy_eV_per_atom": -0.193, "energy_above_hull_meV_per_atom": 72, "cohesive_energy_eV_per_atom": 3.78, "band_gap_eV": 0.0, "states_at_fermi_level_per_eV_per_atom": 0.51, "unenhanced_sommerfeld_coefficient_mJ_per_K2_per_mol_of_atoms": 1.19, "density_g_per_cm3": 7.13, "volume_Å3_per_atom": 13.92, "magnetic_order": "ferrimagnetic", "kind_of_order_is_decided_in_this_method": true, "net_moment_μB_per_formula_unit": 0.46, "dimensions_of_bonding": 3, "is_polar": false, "nearest_neighbours_Å": {"V–Ga": 2.65, "V–Zn": 2.66}, "neighbours": {"V1": "6 Ga (2 at 2.66 and 4 at 2.70 Å), 2 Zn at 2.67 Å and 4 V at 2.75 Å [cuboctahedron]", "V2": "2 Zn at 2.66 Å, 6 Ga (2 at 2.67 and 4 at 2.74 Å) and 4 V at 2.69 Å [cuboctahedron]", "V3": "6 Ga (1 at 2.65, 3 at 2.67 and 2 at 2.69 Å), 4 V (2 at 2.69 and 2 at 2.75 Å) and 2 Zn at 2.75 Å [cuboctahedron]", "Zn": "8 V (2 at 2.66, 2 at 2.67 and 4 at 2.75 Å) and 4 Ga at 2.70 Å [cuboctahedron]", "Ga1": "8 V (2 at 2.66, 2 at 2.67 and 4 at 2.69 Å) and 4 Ga at 2.74 Å [cuboctahedron]", "Ga2": "8 V at 2.65 to 2.74 Å, 2 Zn at 2.70 Å and 2 Ga at 2.74 Å [cuboctahedron]"}, "lowest_mixture_of_other_formulas": [{"formula": "VGa", "space_group": "P4/mmm", "share_of_atoms": 0.667, "formation_energy_eV_per_atom": -0.301, "structure_is_by_analogy": true}, {"formula": "V3Ga", "space_group": "Fm-3m", "share_of_atoms": 0.167, "formation_energy_eV_per_atom": -0.278, "structure_is_from": "our own calculations"}, {"formula": "VZn3", "space_group": "Pm-3m", "share_of_atoms": 0.167, "formation_energy_eV_per_atom": -0.106, "structure_is_from": "the Materials Project"}], "energy_above_that_mixture_meV_per_atom": 72}, "structure": {"cell": {"a": 7.85, "b": 5.32, "c": 5.333}, "sites": [["V", "2a", 0, 0, 0], ["V", "2c", 0.5, 0.5, 0], ["V", "4g", 0.25, 0.2609, 0.25], ["Zn", "2b", 0.5, 0, 0], ["Ga", "2d", 0, 0.5, 0], ["Ga", "4g", 0.25, 0.7593, 0.25]], "relaxed_in": "r²SCAN", "before_relaxation": {"source": "a calculated one from the Alexandria database", "space_group": "Pmna", "cell": {"a": 7.955, "b": 5.305, "c": 5.305}, "sites": [["V", "2a", 0, 0, 0], ["V", "2c", 0.5, 0.5, 0], ["V", "4g", 0.25, 0.2531, 0.25], ["Zn", "2b", 0.5, 0, 0], ["Ga", "2d", 0, 0.5, 0], ["Ga", "4g", 0.25, 0.7553, 0.25]]}}, "notes_on_the_results": {"notes": ["In its magnetic order, a distortion shifts atoms by up to 0.04 Å, which is averaged out in the structure that is given."]}, "run_times": {"relaxation_and_ground_state": ["The learned potential PET-OMat, first guess at the structure, which DFT may not use (16 atoms): 8 s on 4 vCPUs (Intel Xeon).", "r²SCAN single point, 2 runs (16 atoms): 28 s (192 k-points, light settings) and 61 s (36 k-points, spin-polarised) on 4 vCPUs (Intel Xeon).", "r²SCAN single point, 45 runs (spin-polarised): from 11 s to 3.2 min (both of those: 16 atoms, 192 k-points, light settings) on 16 vCPUs, summing to 34 min.", "r²SCAN relaxation, 3 runs (spin-polarised): from 30 s (16 atoms, 200 k-points, 5 steps) to 1.8 min (32 atoms, 96 k-points, 10 steps) on 16 vCPUs, summing to 3.9 min.", "r²SCAN single point with band energies (32 atoms, 210 k-points, bands at 126 k-points, spin-polarised): 3.6 min on 16 vCPUs (Intel Xeon).", "Together these used 11 vCPU-hours."]}}